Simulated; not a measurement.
{"formula": "Mg2FePd9", "space_group": "P4/mmm", "property": "orbital make-up of the electronic states", "method": {"name": "r²SCAN, with Löwdin's projections of the states", "program": "our DFT code", "known_error": "In our tests on 61 crystals, our DFT code and VASP agreed within 0.05 eV on a centre and 1 point on a share nine times in ten, but another choice of orbitals often changes a share by 10 to 60% of itself, and typically moves a centre by 0.1 eV, or by 0.3 for an early metal's d and 0.7 for a metal's p."}, "notes": ["Our DFT code projects the states on free atoms' orbitals, made orthogonal by Löwdin's method, and our own script averages over energy, so counts and shares are approximate.", "A shell's centre is the mean energy of the middle 80% of its filled states, over all its element's atoms, and its marks are the means around their 10% and 90% points. Its count includes its share of the bonds, so a formally empty shell has one too.", "Energies are from the Fermi level, and states are counted down to −12 eV. A shell may have gaps between its marks, so its centre is a mean and needn't be a level. Weight in a distant band can pull a mark far out, and the centre too.", "Densities of states are of both spins, and are converged to about 5%, except beside narrow peaks and in dips. Those at the Fermi level are averaged over about 0.1 eV, so beside a steep edge they take in its tail.", "The rest of the states lies in shells that aren't named, such as most elements' outer s, or in no orbital, as between the atoms. Most metals' empty p shells aren't projected on, so their neighbours' counts and shares take in part of that weight.", "The remaining notes are on the crystal's structure and ground state.", "r²SCAN puts the magnetic metals Cr, Fe and Co too low in energy beside many of their compounds, so one that has been made can seem unstable, most of all where that element is among its competing phases.", "r²SCAN can give a metal moments that are too large, or that the real one lacks, and can choose the wrong order."], "caution": "The crystal's structure or ground state is in some doubt; see the notes after the results.", "structure": {"cell": {"a": 3.912, "c": 11.696}, "sites": [["Mg", "2g", 0, 0, 0.3317], ["Fe", "1a", 0, 0, 0], ["Pd", "1c", 0.5, 0.5, 0], ["Pd", "2e", 0, 0.5, 0.5], ["Pd", "2h", 0.5, 0.5, 0.3293], ["Pd", "4i", 0, 0.5, 0.1595]], "relaxed_in": "r²SCAN", "starting_structure": "a calculated one from the Alexandria database"}, "values": {"filled_shells": {"Fe 3d": {"electrons_per_atom": 6.3, "centre_eV": -3.97, "lower_mark_eV": -5.4, "upper_mark_eV": -1.2}, "Pd 4d": {"electrons_per_atom": 9.4, "centre_eV": -2.68, "lower_mark_eV": -4.6, "upper_mark_eV": -0.8}}, "states_at_the_fermi_level_per_eV_per_atom": 0.84, "mean_states_per_eV_per_atom_in_ranges_from_the_fermi_level": {"−1.5 to 0 eV": 1.27, "−0.3 to 0 eV": 1.03, "0 to 0.3 eV": 0.63, "0 to 1.5 eV": 0.49}, "shares_at_the_fermi_level_percent": {"Pd 4d": 76, "Fe 3d": 6, "the rest": 18}, "states_at_the_fermi_level_per_eV_per_atom_of_its_element": {"Fe 3d": 0.59, "Pd 4d": 0.85}}, "ground_state": {"method": "r²SCAN", "program": "our DFT code", "energy_above_hull_meV_per_atom": 11, "magnetic_order": "ferromagnetic", "kind_of_order_is_decided_in_this_method": false}, "notes_on_the_results": {"notes": ["Within 1.5 eV of the Fermi level the density of states, per eV and atom and averaged over about 0.1 eV, is highest (2.41) at the lower end of that range. Within 1.5 eV of the Fermi level it is lowest (0.29) at the upper end of that range.", "The remaining notes are on the crystal's structure and ground state.", "The magnetic order is undecided, since the lowest states are too close to rank with confidence."]}, "run_times": {"this_property": ["Our DFT code, r²SCAN single point with density of states (12 atoms, 243 k-points, 1,734-point k-mesh for the density of states, spin-polarised): 53 s on 16 vCPUs (AMD EPYC)."]}}